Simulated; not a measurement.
{"fragment": "AlCl2F", "formula": "AlCl2F", "covered_by": "F*, 12 in the cell, or 11.7 a nm²", "face": "IrAl(110)", "about": "Part of a network of reactions for the thermal atomic layer deposition of IrAl on itself. The slab was cut from the crystal at rev-vdW-DF2's lattice (a = 3.006 Å), and is 6.5 Å thick, with its lowest 50% of atoms held and Al and Ir outermost. In rev-vdW-DF2 it had the lowest surface energy, by only 1 to 3%, of 8 endings of 5 low-index faces that aren't polar, each in its smallest cell, at chemical potentials midway between those of the film's equilibria with its two neighbouring solids. In rev-vdW-DF2's tests of this slab with Cl, CO and an adatom, a finer k-mesh than the energies' moved an energy of adsorption by up to 0.04 eV (2.2%), a wider cell (where the site was the same) by 0.02 eV (1.0%), and more held layers by 0.08 eV (4.1%), where the percentages are of those energies' mean size.", "method": "Plane-wave PAW DFT in our DFT code. rev-vdW-DF2 made the structures and vibrations, from starts that learned potentials proposed, and r²SCAN+rVV10, optB88-vdW and RPBE are single points on those structures. optB88-vdW is close kin to rev-vdW-DF2, so their agreement shows little. RPBE has no dispersion, so it binds large fragments too weakly, to the slab and to each other. A star marks what is adsorbed. Energies are electronic, with no zero-point energy unless they say so. PET-MAD ran with D3 dispersion. The slab is Al32Ir32, with its lowest 32 atoms held, in a cell of 1.02 nm² by 22.5 Å, with a dipole correction. Its k-mesh is 2×2 shifted for structures and 3×3 for energies, which are extrapolated from a Gaussian smearing of 0.2 eV. Each energy had a search for lower electronic states. rev-vdW-DF2's also tested for a magnet, and the other methods have spin only where it found one. In a bond or a structure the slab's atoms are marked (s) and the layer's (l), and z is from the slab's highest atom under the layer alone. Atoms count as bonded within 1.22 times the sum of their covalent radii plus 0.1 Å, and hollows of different stacking aren't told apart. Wavenumbers are with the slab held still, so by the reduced mass the stretch of a bond to one of its atoms is too low, by up to about half where that atom is much the lighter. The layer is held still too, so the stretch of a heavy atom's bond to one of its light atoms can be several times too low. The layer's copies are spectators, and whatever the equation names is added to them. Every structure has that same count, which stay whole on the slab but are arranged anew, and its energy is taken against the layer alone, as its own search arranged it, which needn't be the lowest way. What is added can squeeze the spectators into the rest of a small cell, which can cost more than on a wide face at this coverage. Only a metal atom that is added, bare or in a complex, may bond to spectators, and not if one of its ligands is their like. Any other bond to one counts as another species, and so as another step. Whether such a layer would form, or last at a process's temperature, isn't tested here.", "the_layer_alone_in_rev-vdW-DF2": {"copies_by_their_bonds": {"F to 1 Al": 4, "F to 1 Al and 1 Ir": 4, "F to 2 Al": 3, "F to 2 Al and 1 Ir": 1}, "it_rebuilds_the_face": "It moves atoms of the slab by up to about 1.8 Å."}, "known_errors": ["Against 9 binding energies of H, O and small molecules on Ru, Rh and Ir, derived from measurements, the mean absolute error was 0.33 eV (29% of the mean size) in rev-vdW-DF2, 0.49 (43%) in r²SCAN+rVV10, 0.33 (29%) in optB88-vdW and 0.29 (25%) in RPBE. In rev-vdW-DF2, all of them were too strong. RPBE's error is mostly that of NH₃ and two alkanes, which it binds too weakly or not at all. In rev-vdW-DF2, 7 differences between them of over 0.2 eV (0.61 on average) were 25% off, and 100% had the right sign. So rev-vdW-DF2 missed our pass mark (0.2 eV and 25%, with differences under 50% off and 85% right in sign). Trends between faces are barely tested. No measured case had a halogen, a precursor or a large ligand, or was on Mo or a compound.", "In all 26 whole reactions that were checked against tabulated enthalpies (of metal halides, carbonyls and RuO₄), all four methods put the way from the gaseous precursor to the film too far uphill, by a mean 1.6 to 1.9 eV a molecule (47% to 57% of the mean size). Their spread doesn't show this error, and how it's shared among the steps is unknown.", "That check is of clean faces. Among spectators only two values were checked, water's binding among O on Ru and CO's barrier to burning among O on Rh (with 0.44 of a layer, against the measured 0.5), and the mean absolute error was 0.18 eV (20% of the mean size) in rev-vdW-DF2, 0.33 (37%) in r²SCAN+rVV10, 0.18 (21%) in optB88-vdW and 0.27 (30%) in RPBE. These are too few for a pass.", "A lower arrangement may exist. A fragment that is no step's reactant has seldom had such a start.", "Of 161 random states and tops on covered faces, a search twice as long from another seed found one lower by over 0.1 eV for 29 (18%), by 1.12 eV at most, and only a higher one for 25. It found one for 1 of the 2 that had none.", "In 14 random cases with no spin in the narrower cells, VASP's r²SCAN+rVV10 gave the saddles' heights over their two ends within 0.008 eV of this program's on average (1.0% of their mean size), and 0.04 eV at worst."], "search": "The learned potential PET-MAD relaxed 128 starts, and then 96 changes to the lowest. Some were set aside, as it bonded to a spectator (78 starts); one of the slab's atoms left its site (16 starts); it broke up (3 starts); a spectator rose out of contact with the slab (2 starts). Another learned potential relaxed the lowest again. DFT relaxed 5 of the proposed structures.", "reaction": "AlCl2F(g) → AlCl2F*", "its_energy_eV": {"covered": {"rev-vdW-DF2": -1.62, "r²SCAN+rVV10": -2.22, "optB88-vdW": -1.73, "RPBE": -0.09, "range": "2.13 eV, 151% of their mean size (0.60 eV without RPBE)", "signs": "agree"}, "clean": {"rev-vdW-DF2": -2.21, "r²SCAN+rVV10": -2.5, "optB88-vdW": -2.24, "RPBE": -1.31}}, "rise_from_the_clean_face_eV": {"rev-vdW-DF2": 0.59, "r²SCAN+rVV10": 0.28, "optB88-vdW": 0.5, "RPBE": 1.22, "range": "0.94 eV, 145% of their mean size (0.31 eV without RPBE)", "signs": "agree"}, "in_rev-vdW-DF2": {"bonded": "Al to 2 Al and 1 Ir; Cl to 1 Al and 1 Ir; F to 1 Al", "bonded_on_the_clean_face": "Al to 1 Al and 1 Ir; Cl to 1 Ir; F to 1 Al", "bonds_to_the_slab_Å": {"Al1–Ir(s)": [2.46], "Al1–Al(s)": [2.84, 2.86], "Cl3–Al(s)": [2.44], "Cl3–Ir(s)": [2.56], "F4–Al(s)": [1.8]}, "own_bonds_Å": {"Al1–Cl2": 2.08, "Al1–Cl3": 2.42, "Al1–F4": 1.83}, "bader_charge_e": -0.11, "bader_charges_e": {"Al1": 2.23, "Cl2": -0.76, "Cl3": -0.68, "F4": -0.91}, "work_function_eV": {"the_layer_alone": 7.13, "with_it": 6.56}, "to_the_nearest_spectators_Å": ["F4–F(l) 2.41", "F4–F(l) 2.57", "Cl3–F(l) 2.84"], "structure_Å": "Al1 0.00 0.00 0.62; Cl2 0.23 1.48 2.07; Cl3 2.11 -1.16 0.35; F4 -0.46 -1.54 1.50; Al(s) -1.38 -2.48 0.28; Al(s) 1.58 -0.02 -1.74; Ir(s) -1.05 -0.12 -1.60; Ir(s) 2.65 -2.52 -1.76; F(l) -2.83 -1.45 1.06; F(l) 0.09 -3.38 -0.21; F(l) 3.56 1.23 -0.09"}, "doubts": ["Some of these results are doubtful; see the notes after them."], "notes_on_the_results": {"doubts": ["AlCl2F*, with the layer, moves an atom of the slab by about 2.26 Å, so it doesn't simply lie on the face as that was cut.", "In rev-vdW-DF2 3 of 5 starts of AlCl2F* didn't stay as they were. The lowest of those moved an atom of the surface by 2.9 Å, 0.37 eV below the given state, which may be short-lived."]}, "run_times": ["a search for a fragment's layers with the learned potential PET-MAD (84 atoms): 1,885 s on 16 vCPUs (AMD EPYC).", "anneals by molecular dynamics, and relaxations with a learned potential, and not DFT (76 atoms): 92 s on one shared H100.", "relaxations with a learned potential, and not DFT, 2 runs (76 to 80 atoms): 2 s each on one shared H100.", "rev-vdW-DF2 relaxation of a slab in our DFT code, 10 runs (76 to 80 atoms): 77 to 418 s each on 16 vCPUs (AMD EPYC, Intel Xeon).", "rev-vdW-DF2 single point on a slab in our DFT code, with a search for lower electronic states, 3 runs (76 to 80 atoms): 18 to 257 s each on 16 vCPUs (AMD EPYC).", "a search for a fragment's poses with the learned potential PET-MAD (68 atoms): 244 s on 16 vCPUs (AMD EPYC).", "a search for a fragment's poses among spectators with the learned potential PET-MAD (80 atoms): 1,254 s on 16 vCPUs (Intel Xeon).", "r²SCAN+rVV10 single point on a slab in our DFT code, with a search for lower electronic states, 2 runs (76 to 80 atoms): 110 to 188 s each on 16 vCPUs (AMD EPYC, Intel Xeon).", "optB88-vdW single point on a slab in our DFT code, with a search for lower electronic states, 2 runs (76 to 80 atoms): 50 to 67 s each on 16 vCPUs (AMD EPYC).", "RPBE single point on a slab in our DFT code, with a search for lower electronic states, 2 runs (76 to 80 atoms): 34 to 39 s each on 16 vCPUs (AMD EPYC).", "rev-vdW-DF2 force constants of an adsorbate by finite differences in our DFT code (80 atoms): 191 s on 16 vCPUs (AMD EPYC)."]}